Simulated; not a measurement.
{"formula": "YFe2Ga", "space_group": "Pmma", "property": "plasma frequency and Fermi velocity", "method": {"name": "r²SCAN", "program": "The DFT code and BoltzTraP2 26.3.1", "known_error": "In our tests on 28 metals, its plasma frequencies missed the measured ones by 13% in the median and were mostly too high, most of all in the magnets Fe and FeSn, at 1.7 and 2.6 times the measured."}, "notes": ["BoltzTraP2 interpolated the bands from 1716 irreducible k-points. The sums over the Fermi surface are at 300 K, without spin–orbit coupling. The plasma frequency is Drude's, unscreened. All electrons are taken to have one mean free path λ, which isn't calculated. Correlations that make electrons heavier are left out.", "These are the figures of the magnetic order that is given, and can change much with that order.", "The remaining notes are on the crystal's structure and ground state.", "r²SCAN puts the magnetic metals Cr, Fe and Co too low in energy beside many of their compounds, so one that has been made can seem unstable, most of all where that element is among its competing phases.", "r²SCAN can give a metal moments that are too large, or that the real one lacks, and can choose the wrong order."], "values": {"plasma_frequency_eV": 3.58, "rms_fermi_velocity_1e5_m_per_s": 3.88, "resistivity_times_mean_free_path_1e-16_ohm_m2": 17.7, "lowest_plasma_frequency_eV": 3.22, "highest_plasma_frequency_eV": 3.97, "resistivity_times_mean_free_path_along_best_axis_1e-16_ohm_m2": 15.5, "resistivity_times_mean_free_path_along_worst_axis_1e-16_ohm_m2": 21.4, "spin_polarisation_of_current_percent": 60}, "structure": {"cell": {"a": 5.022, "b": 3.951, "c": 6.903}, "sites": [["Y", "2e", 0.25, 0, 0.3181], ["Fe", "2b", 0, 0.5, 0], ["Fe", "2e", 0.25, 0, 0.9038], ["Ga", "2f", 0.25, 0.5, 0.6732]], "relaxed_in": "r²SCAN", "starting_structure": "a calculated one, made by putting other elements into a structure from the Materials Project or the Crystallography Open Database and relaxing it with the learned potential PET-OMat"}, "ground_state": {"method": "r²SCAN", "program": "dft", "energy_above_hull_meV_per_atom": 87, "magnetic_order": "ferromagnetic"}, "notes_on_the_results": {"notes": ["The plasma frequency is 3.97 eV along b, 3.50 along a and 3.22 along c, with a root mean square of 3.58.", "The resistivity times λ is 15.5 × 10⁻¹⁶ Ω m² along b, 17.3 along a and 21.4 along c, with a harmonic mean of 17.7.", "The mean plasma frequency is 3.20 eV for the majority spin and 1.59 eV for the minority spin, which add in squares. In these sums the two spins have 0.23 and 0.33 states per eV and atom, with root-mean-square velocities of 5.41 and 2.25 × 10⁵ m/s. With one relaxation time, the current's spin polarisation is 60%, in favour of the majority spin."]}, "run_times": {"this_property": ["r²SCAN single point with band energies, 9 runs (8 atoms, 660 k-points, spin-polarised): from 15 s (bands at 260 k-points) to 34 s (bands at 572 k-points) on 16 vCPUs (AMD EPYC), summing to 3.7 min.", "BoltzTraP2, band interpolation and Boltzmann transport, 4 runs (8 atoms): from 6 s (13 bands, 105 irreducible k-points) to 21 s (13 bands, 1,716 irreducible k-points) on 4 vCPUs (AMD EPYC), summing to 43 s.", "Together these used 63 vCPU-minutes."]}}